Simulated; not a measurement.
{"formula": "BaMnSbF", "space_group": "P4/nmm", "property": "dielectric response", "method": {"name": "PBEsol+U (U = 3.9 eV on Mn) perturbation theory, at 0 K, in its magnetic order", "program": "dft", "known_error": "In our tests of PBEsol on magnetic insulators, nearly all with a U, the electronic permittivity was typically 17% above the measured one (17 crystals, whose mean errors ran from 5 to 40%), and the static one typically 15% off, mostly too high, and at worst by about 43% (19, many measured at room temperature)."}, "notes": ["The indices and the reflectance, at normal incidence, hold well below the gap and above the vibrations, and the polarisability is by Clausius and Mossotti's relation. A single permittivity is a mean over directions, and the single index and the reflectance follow from the mean electronic permittivity. The principal indices are listed lowest first, and the birefringence is their spread.", "Tensors have x along a and y in the plane of a and b, and a Born tensor is that of the atom at its site's listed position, with a row for each direction of the field.", "The listed frequencies are harmonic, at Γ and transverse, with each degenerate set given once. Stability away from Γ wasn't calculated.", "The values leave out spin–orbit coupling.", "The remaining notes are on the crystal's structure and ground state.", "Without a U, the gap in r²SCAN+rVV10 of a compound with moments on an open d shell can be several times too narrow.", "With spin–orbit coupling a gap in r²SCAN+rVV10 is usually too narrow, so it needn't be nearer the real one than the gap without.", "r²SCAN+rVV10 can choose the wrong magnetic order, or give one to a crystal that really has none."], "caution": "Some of these results are doubtful; see the notes after them.", "values": {"static_permittivity": 14.8, "electronic_permittivity": 7.6, "ionic_permittivity": 7.23, "refractive_index": 2.76, "principal_refractive_indices": [2.351, 2.94, 2.94], "birefringence": 0.589, "reflectance_below_the_gap": 0.219, "electronic_polarisability_Å3_per_formula_unit": 16.0, "static_permittivity_tensor": [[14.6, 0, 0], [0, 14.6, 0], [0, 0, 15.2]], "electronic_permittivity_tensor": [[8.64, 0, 0], [0, 8.64, 0], [0, 0, 5.53]], "born_charges_e": [{"site": "Ba", "mean": 3.11, "tensor": [[2.81, 0, 0], [0, 2.81, 0], [0, 0, 3.73]]}, {"site": "Mn", "mean": 1.15, "tensor": [[1.55, 0, 0], [0, 1.55, 0], [0, 0, 0.36]]}, {"site": "Sb", "mean": -2.31, "tensor": [[-2.77, 0, 0], [0, -2.77, 0], [0, 0, -1.41]]}, {"site": "F", "mean": -1.95, "tensor": [[-1.59, 0, 0], [0, -1.59, 0], [0, 0, -2.68]]}], "infrared_active_frequencies_cm-1": [66, 69, 166, 193, 199, 241], "permittivity_that_each_adds": [1.08, 1.73, 1.35, 1.55, 0.66, 0.85], "other_optical_frequencies_cm-1": [74, 96, 109, 133, 149, 180, 191, 226], "highest_polar_longitudinal_frequency_cm-1": 310}, "structure": {"origin_choice": 2, "cell": {"a": 4.46, "c": 9.724}, "sites": [["Ba", "2c", 0.25, 0.25, 0.3535], ["Mn", "2a", 0.75, 0.25, 0], ["Sb", "2c", 0.25, 0.25, 0.8338], ["F", "2b", 0.75, 0.25, 0.5]], "relaxed_in": "r²SCAN+rVV10", "starting_structure": "a calculated one from the Materials Project"}, "ground_state": {"method": "r²SCAN+rVV10", "program": "dft", "energy_above_hull_meV_per_atom": 0, "magnetic_order": "antiferromagnetic"}, "notes_on_the_results": {"notes": ["Perturbation theory here doesn't take r²SCAN+rVV10 with spin, so the crystal was relaxed again in PBEsol+U, with a U of 3.9 eV on Mn. These results are for that crystal, and the structure that is given is the one from which it began. The new cell is 0.8% larger, and its gap on the k-mesh is 1.15 eV.", "Of the 7.23 that the ions add to the mean permittivity, 1.73 comes from the vibration at 69 cm⁻¹ (kinetic energy 53% Ba, 36% Sb and 10% Mn), 1.55 from that at 193 cm⁻¹ (89% F and 11% Ba) and 1.35 from that at 166 cm⁻¹ (64% Mn and 36% Sb). The lowest vibration that adds 0.1 or more is at 66 cm⁻¹ (47% Ba, 28% Sb and 20% Mn), and adds 1.08. The polar vibrations' mean frequency, weighted by what each adds and taken over inverse squares, is 100 cm⁻¹.", "The lowest optical vibration's kinetic energy is 47% Ba, 28% Sb and 20% Mn, and the highest one's 72% F and 12% Mn.", "With so narrow a gap the electronic permittivity can be far off.", "Whether it has a gap depends on its magnetic state, since it is a metal in at least one other that was tried.", "The structure's symmetry forbids piezoelectricity."]}, "run_times": {"this_property": ["PBEsol+U single point, 2 runs (8 atoms, spin-polarised): 18 s (75 k-points) and 22 s (196 k-points) on 4 vCPUs (AMD EPYC).", "PBEsol+U relaxation (8 atoms, 75 k-points, spin-polarised, 8 steps): 56 s on 4 vCPUs (AMD EPYC).", "PBEsol+U single point with band energies, 2 runs (8 atoms, 196 k-points, spin-polarised): 23 s (bands at 3 k-points) and 38 s (bands at 58 k-points) on 4 vCPUs (AMD EPYC).", "PBEsol+U DFPT Γ-point phonons, permittivity and Born charges with their ground state (8 atoms, 128 k-points, 128-point k-mesh for the field's response in a reduced basis, spin-polarised): 3.5 min on 16 vCPUs (AMD EPYC).", "Together these used 66 vCPU-minutes."]}}